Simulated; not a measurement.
{"formula": "Bi2(SO4)(TeO3)2", "space_group": "C2/c", "property": "dielectric response", "method": {"name": "r²SCAN perturbation theory, at 0 K", "program": "dft", "known_error": "In our tests of r²SCAN on salts of Pb or Bi, without spin–orbit coupling, the static permittivity was typically 17% from the measured one and up to 68% (12 crystals), and no electronic permittivity under 10 was compared with a measurement."}, "notes": ["The indices and the reflectance, at normal incidence, hold well below the gap and above the vibrations, and the polarisability is by Clausius and Mossotti's relation. A single permittivity is a mean over directions, and the single index and the reflectance follow from the mean electronic permittivity. The principal indices are listed lowest first, and the birefringence is their spread.", "Tensors have x along a and y in the plane of a and b, and a Born tensor is that of the atom at its site's listed position, with a row for each direction of the field. An element's sites are numbered in the structure's order.", "The listed frequencies are harmonic, at Γ and transverse, with each degenerate set given once. Stability away from Γ wasn't calculated.", "The remaining notes are on the crystal's structure and ground state.", "With spin–orbit coupling a gap in r²SCAN is usually too narrow, so it needn't be nearer the real one than the gap without."], "values": {"static_permittivity": 17.4, "electronic_permittivity": 4.2, "ionic_permittivity": 13.2, "refractive_index": 2.05, "principal_refractive_indices": [1.975, 2.029, 2.141], "birefringence": 0.165, "reflectance_below_the_gap": 0.118, "electronic_polarisability_Å3_per_formula_unit": 27.6, "static_permittivity_tensor": [[17.6, 0, -0.6], [0, 14.1, 0], [-0.6, 0, 20.6]], "electronic_permittivity_tensor": [[3.92, 0, -0.11], [0, 4.12, 0], [-0.11, 0, 4.57]], "born_charges_e": [{"site": "Bi", "mean": 4.57, "tensor": [[4.5, 0.12, -0.13], [-0.14, 4.41, -0.28], [-0.24, 0.54, 4.82]]}, {"site": "Te", "mean": 3.8, "tensor": [[2.9, -0.15, -0.53], [0.25, 3.71, 0.33], [-0.2, 0.19, 4.79]]}, {"site": "S", "mean": 4.23, "tensor": [[4.1, 0, 1.44], [0, 4.01, 0], [0.27, 0, 4.59]]}, {"site": "O1", "mean": -1.96, "tensor": [[-1.58, 0.17, -0.44], [0.26, -1.78, -0.75], [-0.19, -0.82, -2.53]]}, {"site": "O2", "mean": -2.01, "tensor": [[-2.62, -1.14, -0.35], [-1.08, -1.78, 0.11], [-0.17, 0, -1.62]]}, {"site": "O3", "mean": -2.39, "tensor": [[-1.87, 0.59, 0.95], [0.77, -1.92, -0.66], [1.49, -0.71, -3.38]]}, {"site": "O4", "mean": -1.93, "tensor": [[-1.38, -0.03, -0.74], [0.58, -1.67, 0.75], [-1.35, 0.37, -2.74]]}, {"site": "O5", "mean": -2.21, "tensor": [[-2.01, -0.03, 0.51], [0.93, -2.98, 0.57], [0.52, 0.73, -1.63]]}], "infrared_active_frequencies_cm-1": [40, 50, 69, 76, 98, 99, 105, 111, 114, 132, 135, 140, 161, 163, 171, 180, 198, 234, 241, 246, 256, 337, 337, 374, 374, 404, 445, 451, 475, 583, 583, 600, 613, 628, 674, 715, 738, 753, 977, 1060, 1076, 1105], "permittivity_that_each_adds": [0.48, 0.76, 0.24, 1.06, 1.45, 1.3, 2.91, 0.04, 0.5, 0.22, 0.79, 0.25, 0.13, 0.04, 0.01, 0.26, 0.0, 0.02, 0.08, 0.02, 0.0, 0.42, 0.24, 0.06, 0.33, 0.03, 0.0, 0.37, 0.0, 0.01, 0.04, 0.38, 0.03, 0.14, 0.27, 0.0, 0.09, 0.01, 0.0, 0.07, 0.07, 0.1], "other_optical_frequencies_cm-1": [49, 56, 62, 64, 72, 80, 84, 90, 97, 113, 117, 122, 130, 138, 143, 152, 160, 169, 184, 209, 225, 247, 257, 276, 348, 352, 376, 392, 402, 439, 461, 470, 584, 591, 629, 632, 653, 662, 696, 764, 764, 977, 1064, 1076, 1097], "highest_polar_longitudinal_frequency_cm-1": 1152}, "structure": {"cell": {"a": 15.829, "b": 7.563, "c": 8.117, "beta": 112.79}, "sites": [["Bi", "8f", 0.1814, 0.1479, 0.1436], ["Te", "8f", 0.1139, 0.4263, 0.4647], ["S", "4e", 0, 0.8979, 0.25], ["O", "8f", 0.0128, 0.214, 0.9083], ["O", "8f", 0.0833, 0.0093, 0.2988], ["O", "8f", 0.1244, 0.3703, 0.2461], ["O", "8f", 0.1957, 0.2665, 0.6218], ["O", "8f", 0.2013, 0.3879, 0.0056]], "relaxed_in": "r²SCAN", "starting_structure": "a calculated one from the Materials Cloud three-dimensional crystals database, as copied in the data set Massive Atomic Diversity"}, "ground_state": {"method": "r²SCAN", "program": "dft", "energy_above_hull_meV_per_atom": 0, "magnetic_order": "none"}, "notes_on_the_results": {"notes": ["Of the 13.2 that the ions add to the mean permittivity, 2.91 comes from the vibration at 105 cm⁻¹ (kinetic energy 46% O, 30% Bi and 15% Te), 1.45 from that at 98 cm⁻¹ (50% O, 21% Bi, 18% S and 10% Te) and 1.30 from that at 99 cm⁻¹ (55% O, 20% S and 19% Bi). The lowest vibration that adds 0.1 or more is at 40 cm⁻¹ (73% Bi, 13% Te and 12% O), and adds 0.48. The polar vibrations' mean frequency, weighted by what each adds and taken over inverse squares, is 93 cm⁻¹.", "The lowest optical vibration's kinetic energy is 73% Bi, 13% Te and 12% O, and the highest one's 55% O and 45% S.", "The structure's symmetry forbids piezoelectricity.", "The remaining notes are on the crystal's structure and ground state.", "Without spin–orbit coupling, a wide gap in r²SCAN of an oxide of Bi is typically within about 10% of the measured edge of absorption."]}, "run_times": {"this_property": ["r²SCAN DFPT Γ-point phonons, permittivity and Born charges with their ground state (30 atoms, 3×3×3 k-mesh, further k-points of its own for the field's response): 1.8 min on 16 vCPUs (AMD EPYC).", "r²SCAN DFPT Γ-point phonons with their ground state (30 atoms, 100 k-points): 4.0 min on 16 vCPUs (AMD EPYC).", "Together these used 93 vCPU-minutes."]}}